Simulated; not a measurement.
{"material": "6 layers of WS₂, stacked as AbA CaC AbA BcB CaC AbA", "series": ["6 layers of WS₂: the stacking changes"], "method": "Plane-wave PAW DFT in VASP, with static nuclei and a dipole correction, for a free-standing stack. It's relaxed in r²SCAN+rVV10 at 380 eV and 12×12 k-points, and again in each of rev-vdW-DF2, optB86b-vdW and LDA, on that method's own lattice. The lattice is the lone layer's. HSE06-D3(BJ) gives single points on the r²SCAN+rVV10 structures, at 350 eV and 6×6 k-points. Levels are generalised Kohn–Sham ones, on the mesh and the lines of symmetry, or for HSE06 on its mesh and at the main method's edges and valleys. Spin–orbit coupling is left out unless it's named, and starts with spin were tried in r²SCAN+rVV10. Each layer's type of structure is assumed, and it may never have been made in that form. The stacking is chosen, and keeps its threefold symmetry. It needn't be the lowest. The FFT grids are set by hand, so that compared runs share them, and VASP warns wherever one is under its accurate size.", "definitions": "A stacking's letters are its planes' sites from the bottom, with capitals for the anions and a space between layers. Two layers are parallel if the sites run the same way from the first plane of each to its second. The binding energy is against the layers alone on the same lattice, per area of one interface, and a spacing is between the facing planes of atoms. The potential's step is the electrostatic potential in the vacuum above less that below, and so is positive where the dipole points up. An electron's vacuum level is that much higher below than above. The polarisation is the dipole per area, which is ε₀ times the step. The moved electrons are those that cross the middle of a gap as the layers are put together.", "known_errors": ["Against measurements, r²SCAN+rVV10's mean absolute error, as a share of their mean, is 16% for the steps of BN's and four dichalcogenides' parallel stacks of 2 to 6 layers (chiefly Wang et al., arXiv:2108.07659, and Cao et al., arXiv:2407.20303; 14 values, mostly too low; 18% in changes between like cases, with 13 of 16 the right way; mark met); 0.3% for hexagonal layers' lattice constants, against their bulk crystals' (11 values, mostly too high; 2.2% in changes between like cases, with 53 of 53 the right way; mark met); 1.6% for the distances between layers' middles, against their bulk crystals' (13 values, mostly too high; 3.4% in changes between like cases, with 67 of 67 the right way; mark met). The marks are our own, and were set beforehand.", "r²SCAN+rVV10's steps are 10% off measured ones in bilayers and 20% in thicker stacks, for BN and dichalcogenides. It puts MoS₂'s above those of WS₂, MoSe₂ and WSe₂, where the one study of all four puts it lowest.", "The LDA has no long-range dispersion. Its binding energies in an early sample of bilayers differ from r²SCAN+rVV10's by 34% (144 cases, mostly below, and 50% at worst).", "Band edges and gaps weren't checked against measurements. These methods' gaps, HSE06's included, are usually under a free layer's quasiparticle gap."], "layers": [{"layer": "WS₂", "structure": "trigonal prismatic (H)", "r²SCAN+rVV10": {"own_lattice_constant_A": 3.173, "strain_percent": 0.0, "size_of_its_own_step_V": 0.0}}], "each_layer_against_the_one_below": ["parallel", "parallel", "parallel", "parallel", "parallel"], "lattice_constant_A": {"r²SCAN+rVV10": 3.173, "rev-vdW-DF2": 3.17, "optB86b-vdW": 3.168, "LDA": 3.131}, "binding_energy_meV_per_A2": {"r²SCAN+rVV10": 22.39, "LDA": 12.09}, "spacings_from_the_bottom_A": {"r²SCAN+rVV10": [3.132, 3.121, 3.118, 3.12, 3.132], "rev-vdW-DF2": [3.052, 3.051, 3.05, 3.05, 3.051], "optB86b-vdW": [3.068, 3.066, 3.065, 3.065, 3.067], "LDA": [2.936, 2.942, 2.942, 2.94, 2.934]}, "potential's_step_mV": {"r²SCAN+rVV10": -165.2, "rev-vdW-DF2": -183.2, "optB86b-vdW": -173.0, "LDA": -236.3, "HSE06-D3(BJ)": -148.4}, "methods_agree_on_its_sign": "yes", "polarisation_pC_per_m": {"r²SCAN+rVV10": -1.463, "rev-vdW-DF2": -1.622, "optB86b-vdW": -1.532, "LDA": -2.092, "HSE06-D3(BJ)": -1.314}, "rise_of_the_mean_potential_at_the_atoms_from_each_layer_to_the_next_mV": {"r²SCAN+rVV10": [60.3, -54.5, -55.2, -55.4, -60.4], "rev-vdW-DF2": [68.4, -60.6, -61.1, -61.2, -68.8], "rev-vdW-DF2 with spin–orbit coupling": [67.9, -60.1, -60.7, -60.8, -68.5], "optB86b-vdW": [63.9, -57.1, -57.7, -57.8, -64.4], "LDA": [90.8, -78.3, -78.5, -78.7, -91.5], "HSE06": [54.0, -48.9, -49.6, -49.7, -54.3]}, "electrons_moved_up_across_each_gap_1e12_per_cm2": {"r²SCAN+rVV10": [-1.72, 1.71, 1.7, 1.69, 1.7]}, "gap_eV": {"r²SCAN+rVV10": 1.178, "rev-vdW-DF2": 0.992, "rev-vdW-DF2 with spin–orbit coupling": 0.861, "optB86b-vdW": 1.028, "LDA": 0.838, "HSE06": 1.603}, "valence_and_conduction_edges_against_the_vacuum_above_eV": {"r²SCAN+rVV10": [-5.408, -4.23], "rev-vdW-DF2": [-5.453, -4.461], "rev-vdW-DF2 with spin–orbit coupling": [-5.447, -4.586], "optB86b-vdW": [-5.418, -4.39], "LDA": [-5.395, -4.558], "HSE06": [-5.601, -3.998]}, "their_places": {"r²SCAN+rVV10": ["Γ, with 0%, 2%, 12%, 31%, 40% and 14% on the layers from the bottom", "0.53 of the way from Γ to K, with 13%, 41%, 30%, 12%, 3% and 0% on the layers from the bottom"], "rev-vdW-DF2 with spin–orbit coupling": ["Γ, with 0%, 2%, 9%, 29%, 44% and 16% on the layers from the bottom", "0.53 of the way from Γ to K, with 14%, 44%, 28%, 10%, 2% and 0% on the layers from the bottom"], "HSE06": ["Γ, with 0%, 4%, 14%, 32%, 38% and 12% on the layers from the bottom", "K, with 0%, 100%, 0%, 0%, 0% and 0% on the layers from the bottom"]}, "r²SCAN+rVV10_structure": {"cell_A": [[2.7482, -1.5867, 0.0], [2.7482, 1.5867, 0.0], [0.0, 0.0, 49.0]], "fractional_positions": {"S": "0.0000 0.0000 0.1490; 0.0000 0.0000 0.2128; 0.6667 0.6667 0.2768; 0.6667 0.6667 0.3406; 0.0000 0.0000 0.4043; 0.0000 0.0000 0.4682; 0.3333 0.3333 0.5318; 0.3333 0.3333 0.5957; 0.6667 0.6667 0.6594; 0.6667 0.6667 0.7232; 0.0000 0.0000 0.7872; 0.0000 0.0000 0.8510", "W": "0.3333 0.3333 0.1809; 0.0000 0.0000 0.3087; 0.3333 0.3333 0.4362; 0.6667 0.6667 0.5638; 0.0000 0.0000 0.6913; 0.3333 0.3333 0.8191"}}, "run_times": ["r²SCAN+rVV10 relaxation in VASP, 3 runs (3 atoms): 62 to 104 s each on 8 vCPUs (AMD EPYC).", "r²SCAN+rVV10 relaxation in VASP (18 atoms): 808 s on 16 vCPUs (AMD EPYC).", "r²SCAN+rVV10 single point and bands in VASP (18 atoms): 838 s on 32 vCPUs (AMD EPYC).", "rev-vdW-DF2 relaxation in VASP, 2 runs (3 atoms): 58 to 80 s each on 8 vCPUs (AMD EPYC).", "rev-vdW-DF2 relaxation in VASP (18 atoms): 329 s on 16 vCPUs (Intel Xeon).", "rev-vdW-DF2 single point and bands in VASP (18 atoms): 282 s on 32 vCPUs (Intel Xeon).", "rev-vdW-DF2 single point and bands with spin–orbit coupling in VASP (18 atoms): 1,688 s on 32 vCPUs (AMD EPYC).", "optB86b-vdW relaxation in VASP, 2 runs (3 atoms): 81 to 82 s each on 8 vCPUs (AMD EPYC).", "optB86b-vdW relaxation in VASP (18 atoms): 441 s on 16 vCPUs (Intel Xeon).", "optB86b-vdW single point and bands in VASP (18 atoms): 186 s on 32 vCPUs (AMD EPYC).", "LDA relaxation in VASP, 2 runs (3 atoms): 35 to 49 s each on 8 vCPUs (AMD EPYC).", "LDA relaxation in VASP (18 atoms): 710 s on 16 vCPUs (AMD EPYC).", "LDA single point and bands in VASP (18 atoms): 243 s on 32 vCPUs (AMD EPYC).", "r²SCAN+rVV10 single points with spin in VASP (18 atoms): 2,144 s on 16 vCPUs (Intel Xeon).", "r²SCAN+rVV10 single points of the layers, together and alone, in VASP (18 atoms): 788 s on 16 vCPUs (Intel Xeon).", "HSE06-D3(BJ) single point in VASP (18 atoms): 1,895 s on 32 vCPUs (AMD EPYC)."]}